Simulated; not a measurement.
{"formula": "LaAlO3", "space_group": "R-3c", "property": "surface energy and band edges", "of": {"face": "(1 1 -2 0)", "termination": "2 O, with O at 1.10 Å beneath it as cut"}, "method": {"name": "r²SCAN on a slab, with HSE06 for the band edges that are marked so", "program": "dft", "known_error": "In our tests on ten faces, ionisation energies were on average 0.4 eV off in HSE06 and 0.8 in r²SCAN, and up to 1.1 and 1.7 too low (MgO), and seven faces' affinities 0.3 and 0.4 eV off on average, and up to 0.9 and 1.2; the surface energy is untested."}, "notes": ["The band edges are the crystal's own, and leave out the face's states in the gap.", "The cut parts a slightly buckled plane of atoms, and a face that ends in the whole plane can have very different values.", "The cut breaks 29.5 La–O (2.53 to 2.84 Å) and 9.8 Al–O (1.90 Å) bonds per nm², for the two new faces together.", "The slab is bare and stoichiometric. A learned potential (PET-OMat) chose its cut and starting positions, from which r²SCAN relaxed it, with its middle held. A reconstruction may have been missed.", "The remaining notes are on the crystal's structure and ground state.", "The gap in r²SCAN is typically 20 to 30% too narrow, by our tests."], "caution": "Some of these results are doubtful; see the notes after them.", "structure": {"cell": {"a": 5.368, "c": 13.11}, "sites": [["La", "6a", 0, 0, 0.25], ["Al", "6b", 0, 0, 0], ["O", "18e", 0.4704, 0, 0.25]], "relaxed_in": "r²SCAN", "starting_structure": "a measured one from the Crystallography Open Database", "slab": {"atoms": 60, "thickness_A": 16.1, "surface_cell": {"a": 5.36, "b": 7.58, "gamma": 90.2}}}, "values": {"surface_energy_J_per_m2": 1.59, "ionisation_energy_eV": 6.76, "electron_affinity_eV": 2.38, "ionisation_energy_hse06_eV": 7.48, "electron_affinity_hse06_eV": 2.17, "gap_at_face_eV": 4.11, "filled_surface_states_above_valence_top_eV": 0.27, "tensile_surface_stress_averaged_over_directions_N_per_m": 1.4, "outer_atoms_move_out_from_slab_middle_A": {"O": -0.24}}, "ground_state": {"method": "r²SCAN", "program": "dft", "energy_above_hull_meV_per_atom": 0, "magnetic_order": "none"}, "notes_on_the_results": {"notes": ["The surface stress isn't converged with thickness: a thinner slab gives 0.7 N/m."]}, "run_times": {"this_property": ["The learned potential PET-OMat, first guess at the structure, which DFT may not use (10 atoms): 10 s on 4 vCPUs (AMD EPYC).", "The learned potential PET-OMat, screening and relaxations of candidate slabs, 3 runs (at most 128 atoms): from 73 s (1 face) to 6.0 min (13 faces) on 16 vCPUs, summing to 8.7 min.", "r²SCAN relaxation in a fixed cell, 6 runs (cell with vacuum): from 49 s (40 atoms, 9 k-points, 7 steps) to 11 min (100 atoms, 6 k-points, 9 steps) on 16 vCPUs (AMD EPYC), summing to 22 min.", "r²SCAN single point, 7 runs (cell with vacuum): from 13 s (40 atoms, 12 k-points) to 71 s (100 atoms, 12 k-points) on 16 vCPUs (AMD EPYC), summing to 3.6 min.", "r²SCAN single point, 5 runs: from 5 s (10 atoms, 108 k-points) to 21 s (40 atoms, 6 k-points, cell with vacuum) on 4 vCPUs (AMD EPYC), summing to 56 s.", "r²SCAN single point with band energies, 3 runs (12 k-points, cell with vacuum): from 67 s (60 atoms, bands at 29 k-points) to 4.1 min (100 atoms, bands at 18 k-points) on 16 vCPUs (AMD EPYC), summing to 6.7 min.", "r²SCAN single point with band energies (10 atoms, 4×4×4 k-mesh, bands at 1 k-point): 2 s on 4 vCPUs (AMD EPYC).", "HSE06 single point with band energies (10 atoms, 4×4×4 k-mesh, bands at 1 k-point): 16 s on 16 vCPUs (AMD EPYC).", "HSE06 single point, 3 runs (6 k-points, cell with vacuum): from 4.0 min (40 atoms) to 41 min (60 atoms) on 16 vCPUs (AMD EPYC), summing to 53 min.", "Together these used 25 vCPU-hours.", "These runs were for 3 cuts of its faces together."]}}